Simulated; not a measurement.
{"formula": "La4ScIn5", "space_group": "P4/mmm", "property": "relaxed structure and formation energy", "method": {"name": "r²SCAN", "program": "dft", "known_error": "On alloys and other crystals with few anions or none in our tests, it missed measured formation enthalpies by 0.05 eV per atom and volumes by 1.5% on average. Its competing phases and elements may have used any of our builds. Put on one zero, their energies agreed within 0.13 meV per atom in nine of ten, but about one magnetic run in fifty ended in another state."}, "notes": ["The hull is built from a list of measured and predicted phases of these elements, in the same method. Most of those were relaxed by a learned potential and then loosely by DFT, which in a few left the potential's cell as it was.", "In our tests the cohesive energies of 22 transition metals missed by 0.4 eV per atom on average, and a compound carries its elements' errors in proportion.", "The states at the Fermi level are averaged over about 0.1 eV.", "A label such as La1 counts that element's sites, in the structure's order.", "The formation energy is relative to double hcp La, hcp Sc (ferromagnetic in r²SCAN, unlike the real metal; the moments lower that metal by about 40 meV per Sc atom) and tetragonal In.", "Our list of phases has no other structure of this formula, so none was compared."], "structure": {"cell": {"a": 3.789, "c": 20.294}, "sites": [["La", "2g", 0, 0, 0.1855], ["La", "2g", 0, 0, 0.3949], ["Sc", "1a", 0, 0, 0], ["In", "1d", 0.5, 0.5, 0.5], ["In", "2h", 0.5, 0.5, 0.0787], ["In", "2h", 0.5, 0.5, 0.2897]], "relaxed_in": "r²SCAN", "before_relaxation": {"source": "a calculated one from the Alexandria database", "space_group": "P4/mmm", "cell": {"a": 3.782, "c": 20.36}, "sites": [["La", "2g", 0, 0, 0.1857], ["La", "2g", 0, 0, 0.3951], ["Sc", "1a", 0, 0, 0], ["In", "1d", 0.5, 0.5, 0.5], ["In", "2h", 0.5, 0.5, 0.0796], ["In", "2h", 0.5, 0.5, 0.29]]}}, "values": {"formation_energy_eV_per_atom": -0.613, "energy_above_hull_meV_per_atom": 26, "cohesive_energy_eV_per_atom": 3.79, "band_gap_eV": 0.0, "states_at_fermi_level_per_eV_per_atom": 0.5, "unenhanced_sommerfeld_coefficient_mJ_per_K2_per_mol_of_atoms": 1.17, "density_g_per_cm3": 6.69, "volume_Å3_per_atom": 29.14, "magnetic_order": "none", "dimensions_of_bonding": 3, "is_polar": false, "nearest_neighbours_Å": {"Sc–In": 3.12, "La–In": 3.41}, "neighbours": {"La1": "8 In (4 at 3.41 and 4 at 3.45 Å), 1 Sc at 3.77 Å and 4 La at 3.79 Å", "La2": "8 In at 3.43 Å and 4 La at 3.79 Å", "Sc": "8 In at 3.12 Å and 2 La at 3.77 Å", "In1": "8 La at 3.43 Å", "In2": "4 Sc at 3.12 Å, 1 In at 3.20 Å and 4 La at 3.45 Å", "In3": "8 La (4 at 3.41 and 4 at 3.43 Å)"}, "shortest_distances_of_other_pairs_Å": {"Sc–Sc": 3.79}, "lowest_mixture_of_other_formulas": [{"formula": "LaIn", "space_group": "I4/mmm", "share_of_atoms": 0.8, "formation_energy_eV_per_atom": -0.66, "structure_is_from": "our own calculations"}, {"formula": "ScIn", "space_group": "P4/mmm", "share_of_atoms": 0.2, "formation_energy_eV_per_atom": -0.556, "structure_is_from": "the Materials Project"}], "energy_above_that_mixture_meV_per_atom": 26}, "notes_on_the_results": {"notes": ["DFT reaches this structure both by itself and after a learned potential has taken the relaxation's first steps. No distortion of lower symmetry was looked for, except any that an order of spins or orbitals brings, so the crystal may be unstable against one.", "No lower state came from starting with parallel or opposed spins."]}, "run_times": {"relaxation_and_ground_state": ["The learned potential PET-MAD, first guess at the structure, which DFT may not use (10 atoms): 28 s on 4 vCPUs (AMD EPYC).", "r²SCAN single point, 11 runs (10 atoms): from 13 s (128 k-points, light settings) to 48 s (128 k-points, spin-polarised, light settings) on 4 vCPUs (AMD EPYC), summing to 4.0 min.", "r²SCAN single point, 5 runs (20 atoms, spin-polarised, light settings): from 15 s (81 k-points) to 51 s (98 k-points) on 16 vCPUs (AMD EPYC), summing to 2.1 min.", "r²SCAN relaxation, 3 runs (10 atoms, 128 k-points): from 9 s (2 steps) to 84 s (spin-polarised, 11 steps) on 16 vCPUs (AMD EPYC), summing to 2.1 min.", "r²SCAN relaxation (10 atoms, 50 k-points, 4 steps): 13 s on 4 vCPUs (AMD EPYC).", "r²SCAN single point with band energies (10 atoms, 144 k-points, bands at 111 k-points): 12 s on 16 vCPUs (AMD EPYC).", "Together these used 90 vCPU-minutes."]}}